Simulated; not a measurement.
{"series": "Core levels after adsorption of Mo(CO)6 on monoclinic HfO₂(001)", "what_changes": "how the surface is ended", "about": "These values are gathered from the members' own records, and the series may have further members that aren't given here. A pair of members is compared in the methods that have both. The methods disagree on it if two put it in opposite orders, each by more than any stated margin, and it's otherwise too close to tell if one is within that margin. Signs are counted likewise. A percentage is null where the mean size is within the margin. Agreement between methods doesn't show that they're right.", "quantities": [{"quantity": "Mo 3d5/2 binding energy from the clean face's vacuum level, in eV", "methods_and_checks": ["Plane-wave PAW DFT in VASP 6.6.1, as the difference of total energies with and without a core hole, corrected on a surface for the hole's periodic images. Each functional takes the same structure, which r²SCAN+rVV10 in our DFT code relaxed, mostly from a learned potential's proposal. Each element's binding energies are tied to one measured line, so the functionals' agreement on their size shows little, and it's their changes between members that test them. The runs have a frozen core, and on our test molecules r²SCAN's 2p shifts of Al, Si, P and S were on average 6 to 7% larger than all-electron PySCF's, by up to 0.6 eV, and some metals' were off by as large a share or more. A small shift whose initial- and final-state parts nearly cancel can be off by a larger one. A member with unlike atoms of an element gives the sort that its note names. Unless the quantity names an element, that atom can be of another element from one member to the next, as the one that binds comes first. Outside metals each face has its own zero, its vacuum level, so a change of binding energy between faces includes that of their potentials, and spectra wouldn't show it as it stands. Members can differ in their site and coverage, and their own records have the known errors."], "members": [{"member": "bare monoclinic HfO₂(001)", "note": "", "r²SCAN": 233.37, "HSE06": 233.41, "PBEsol": 233.31}, {"member": "fluorinated monoclinic HfO₂(001), with 7.6 bridging F per nm²", "note": "", "r²SCAN": 234.97, "HSE06": 235.0, "PBEsol": 234.84}], "agreement": {"margin": 0.1, "all methods": {"on_each_member's_sign": {"agree": 2, "disagree": 0}, "on_each_pair's_order": {"agree": 1, "disagree": 0}}, "HSE06 against r²SCAN": {"on_each_member's_sign": {"agree": 2, "disagree": 0}, "on_each_pair's_order": {"agree": 1, "disagree": 0}, "mean_difference": 0.035, "mean_absolute_difference_as_percent_of_the_mean_size": 0.0, "mean_absolute_difference_in_changes_between_members_as_percent_of_their_mean_size": 0.6}, "PBEsol against r²SCAN": {"on_each_member's_sign": {"agree": 2, "disagree": 0}, "on_each_pair's_order": {"agree": 1, "disagree": 0}, "mean_difference": -0.095, "mean_absolute_difference_as_percent_of_the_mean_size": 0.0, "mean_absolute_difference_in_changes_between_members_as_percent_of_their_mean_size": 4.4}}}, {"quantity": "shift from free Mo(CO)6's Mo bonded to 6 C, in eV", "methods_and_checks": ["Plane-wave PAW DFT in VASP 6.6.1, as the difference of total energies with and without a core hole, corrected on a surface for the hole's periodic images. Each functional takes the same structure, which r²SCAN+rVV10 in our DFT code relaxed, mostly from a learned potential's proposal. Each element's binding energies are tied to one measured line, so the functionals' agreement on their size shows little, and it's their changes between members that test them. The runs have a frozen core, and on our test molecules r²SCAN's 2p shifts of Al, Si, P and S were on average 6 to 7% larger than all-electron PySCF's, by up to 0.6 eV, and some metals' were off by as large a share or more. A small shift whose initial- and final-state parts nearly cancel can be off by a larger one. A member with unlike atoms of an element gives the sort that its note names. Unless the quantity names an element, that atom can be of another element from one member to the next, as the one that binds comes first. Outside metals each face has its own zero, its vacuum level, so a change of binding energy between faces includes that of their potentials, and spectra wouldn't show it as it stands. Members can differ in their site and coverage, and their own records have the known errors."], "members": [{"member": "bare monoclinic HfO₂(001)", "note": "", "r²SCAN": -1.48, "HSE06": -1.44, "PBEsol": -1.49}, {"member": "fluorinated monoclinic HfO₂(001), with 7.6 bridging F per nm²", "note": "", "r²SCAN": 0.12, "HSE06": 0.15, "PBEsol": 0.05}], "agreement": {"margin": 0.1, "all methods": {"on_each_member's_sign": {"agree": 1, "disagree": 0, "too_close_to_tell": 1}, "on_each_pair's_order": {"agree": 1, "disagree": 0}}, "HSE06 against r²SCAN": {"on_each_member's_sign": {"agree": 2, "disagree": 0}, "on_each_pair's_order": {"agree": 1, "disagree": 0}, "mean_difference": 0.035, "mean_absolute_difference_as_percent_of_the_mean_size": 4.4, "mean_absolute_difference_in_changes_between_members_as_percent_of_their_mean_size": 0.6}, "PBEsol against r²SCAN": {"on_each_member's_sign": {"agree": 1, "disagree": 0, "too_close_to_tell": 1}, "on_each_pair's_order": {"agree": 1, "disagree": 0}, "mean_difference": -0.04, "mean_absolute_difference_as_percent_of_the_mean_size": 5.0, "mean_absolute_difference_in_changes_between_members_as_percent_of_their_mean_size": 3.7}}}, {"quantity": "O 1s binding energy from the clean face's vacuum level, in eV", "methods_and_checks": ["Plane-wave PAW DFT in VASP 6.6.1, as the difference of total energies with and without a core hole, corrected on a surface for the hole's periodic images. Each functional takes the same structure, which r²SCAN+rVV10 in our DFT code relaxed, mostly from a learned potential's proposal. Each element's binding energies are tied to one measured line, so the functionals' agreement on their size shows little, and it's their changes between members that test them. The runs have a frozen core, and on our test molecules r²SCAN's 2p shifts of Al, Si, P and S were on average 6 to 7% larger than all-electron PySCF's, by up to 0.6 eV, and some metals' were off by as large a share or more. A small shift whose initial- and final-state parts nearly cancel can be off by a larger one. A member with unlike atoms of an element gives the sort that its note names. Unless the quantity names an element, that atom can be of another element from one member to the next, as the one that binds comes first. Outside metals each face has its own zero, its vacuum level, so a change of binding energy between faces includes that of their potentials, and spectra wouldn't show it as it stands. Members can differ in their site and coverage, and their own records have the known errors."], "members": [{"member": "bare monoclinic HfO₂(001)", "note": "", "r²SCAN": 537.32, "HSE06": 537.32, "PBEsol": 537.39}, {"member": "fluorinated monoclinic HfO₂(001), with 7.6 bridging F per nm²", "note": "", "r²SCAN": 539.9, "HSE06": 539.91, "PBEsol": 539.83}], "agreement": {"margin": 0.1, "all methods": {"on_each_member's_sign": {"agree": 2, "disagree": 0}, "on_each_pair's_order": {"agree": 1, "disagree": 0}}, "HSE06 against r²SCAN": {"on_each_member's_sign": {"agree": 2, "disagree": 0}, "on_each_pair's_order": {"agree": 1, "disagree": 0}, "mean_difference": 0.005, "mean_absolute_difference_as_percent_of_the_mean_size": 0.0, "mean_absolute_difference_in_changes_between_members_as_percent_of_their_mean_size": 0.4}, "PBEsol against r²SCAN": {"on_each_member's_sign": {"agree": 2, "disagree": 0}, "on_each_pair's_order": {"agree": 1, "disagree": 0}, "mean_difference": 0.0, "mean_absolute_difference_as_percent_of_the_mean_size": 0.0, "mean_absolute_difference_in_changes_between_members_as_percent_of_their_mean_size": 5.4}}}, {"quantity": "shift from free Mo(CO)6's O bonded to C, in eV", "methods_and_checks": ["Plane-wave PAW DFT in VASP 6.6.1, as the difference of total energies with and without a core hole, corrected on a surface for the hole's periodic images. Each functional takes the same structure, which r²SCAN+rVV10 in our DFT code relaxed, mostly from a learned potential's proposal. Each element's binding energies are tied to one measured line, so the functionals' agreement on their size shows little, and it's their changes between members that test them. The runs have a frozen core, and on our test molecules r²SCAN's 2p shifts of Al, Si, P and S were on average 6 to 7% larger than all-electron PySCF's, by up to 0.6 eV, and some metals' were off by as large a share or more. A small shift whose initial- and final-state parts nearly cancel can be off by a larger one. A member with unlike atoms of an element gives the sort that its note names. Unless the quantity names an element, that atom can be of another element from one member to the next, as the one that binds comes first. Outside metals each face has its own zero, its vacuum level, so a change of binding energy between faces includes that of their potentials, and spectra wouldn't show it as it stands. Members can differ in their site and coverage, and their own records have the known errors."], "members": [{"member": "bare monoclinic HfO₂(001)", "note": "", "r²SCAN": -2.47, "HSE06": -2.48, "PBEsol": -2.4}, {"member": "fluorinated monoclinic HfO₂(001), with 7.6 bridging F per nm²", "note": "", "r²SCAN": 0.12, "HSE06": 0.12, "PBEsol": 0.04}], "agreement": {"margin": 0.1, "all methods": {"on_each_member's_sign": {"agree": 1, "disagree": 0, "too_close_to_tell": 1}, "on_each_pair's_order": {"agree": 1, "disagree": 0}}, "HSE06 against r²SCAN": {"on_each_member's_sign": {"agree": 2, "disagree": 0}, "on_each_pair's_order": {"agree": 1, "disagree": 0}, "mean_difference": -0.005, "mean_absolute_difference_as_percent_of_the_mean_size": 0.4, "mean_absolute_difference_in_changes_between_members_as_percent_of_their_mean_size": 0.4}, "PBEsol against r²SCAN": {"on_each_member's_sign": {"agree": 1, "disagree": 0, "too_close_to_tell": 1}, "on_each_pair's_order": {"agree": 1, "disagree": 0}, "mean_difference": -0.005, "mean_absolute_difference_as_percent_of_the_mean_size": 5.8, "mean_absolute_difference_in_changes_between_members_as_percent_of_their_mean_size": 5.8}}}, {"quantity": "C 1s binding energy from the clean face's vacuum level, in eV", "methods_and_checks": ["Plane-wave PAW DFT in VASP 6.6.1, as the difference of total energies with and without a core hole, corrected on a surface for the hole's periodic images. Each functional takes the same structure, which r²SCAN+rVV10 in our DFT code relaxed, mostly from a learned potential's proposal. Each element's binding energies are tied to one measured line, so the functionals' agreement on their size shows little, and it's their changes between members that test them. The runs have a frozen core, and on our test molecules r²SCAN's 2p shifts of Al, Si, P and S were on average 6 to 7% larger than all-electron PySCF's, by up to 0.6 eV, and some metals' were off by as large a share or more. A small shift whose initial- and final-state parts nearly cancel can be off by a larger one. A member with unlike atoms of an element gives the sort that its note names. Unless the quantity names an element, that atom can be of another element from one member to the next, as the one that binds comes first. Outside metals each face has its own zero, its vacuum level, so a change of binding energy between faces includes that of their potentials, and spectra wouldn't show it as it stands. Members can differ in their site and coverage, and their own records have the known errors."], "members": [{"member": "bare monoclinic HfO₂(001)", "note": "", "r²SCAN": 292.59, "HSE06": 292.89, "PBEsol": 292.61}, {"member": "fluorinated monoclinic HfO₂(001), with 7.6 bridging F per nm²", "note": "", "r²SCAN": 293.58, "HSE06": 293.99, "PBEsol": 293.51}], "agreement": {"margin": 0.1, "all methods": {"on_each_member's_sign": {"agree": 2, "disagree": 0}, "on_each_pair's_order": {"agree": 1, "disagree": 0}}, "HSE06 against r²SCAN": {"on_each_member's_sign": {"agree": 2, "disagree": 0}, "on_each_pair's_order": {"agree": 1, "disagree": 0}, "mean_difference": 0.355, "mean_absolute_difference_as_percent_of_the_mean_size": 0.1, "mean_absolute_difference_in_changes_between_members_as_percent_of_their_mean_size": 11.1}, "PBEsol against r²SCAN": {"on_each_member's_sign": {"agree": 2, "disagree": 0}, "on_each_pair's_order": {"agree": 1, "disagree": 0}, "mean_difference": -0.025, "mean_absolute_difference_as_percent_of_the_mean_size": 0.0, "mean_absolute_difference_in_changes_between_members_as_percent_of_their_mean_size": 9.1}}}, {"quantity": "shift from free Mo(CO)6's C bonded to O and Mo, in eV", "methods_and_checks": ["Plane-wave PAW DFT in VASP 6.6.1, as the difference of total energies with and without a core hole, corrected on a surface for the hole's periodic images. Each functional takes the same structure, which r²SCAN+rVV10 in our DFT code relaxed, mostly from a learned potential's proposal. Each element's binding energies are tied to one measured line, so the functionals' agreement on their size shows little, and it's their changes between members that test them. The runs have a frozen core, and on our test molecules r²SCAN's 2p shifts of Al, Si, P and S were on average 6 to 7% larger than all-electron PySCF's, by up to 0.6 eV, and some metals' were off by as large a share or more. A small shift whose initial- and final-state parts nearly cancel can be off by a larger one. A member with unlike atoms of an element gives the sort that its note names. Unless the quantity names an element, that atom can be of another element from one member to the next, as the one that binds comes first. Outside metals each face has its own zero, its vacuum level, so a change of binding energy between faces includes that of their potentials, and spectra wouldn't show it as it stands. Members can differ in their site and coverage, and their own records have the known errors."], "members": [{"member": "bare monoclinic HfO₂(001)", "note": "", "r²SCAN": -0.81, "HSE06": -0.87, "PBEsol": -0.79}, {"member": "fluorinated monoclinic HfO₂(001), with 7.6 bridging F per nm²", "note": "", "r²SCAN": 0.18, "HSE06": 0.22, "PBEsol": 0.1}], "agreement": {"margin": 0.1, "all methods": {"on_each_member's_sign": {"agree": 1, "disagree": 0, "too_close_to_tell": 1}, "on_each_pair's_order": {"agree": 1, "disagree": 0}}, "HSE06 against r²SCAN": {"on_each_member's_sign": {"agree": 2, "disagree": 0}, "on_each_pair's_order": {"agree": 1, "disagree": 0}, "mean_difference": -0.01, "mean_absolute_difference_as_percent_of_the_mean_size": 10.1, "mean_absolute_difference_in_changes_between_members_as_percent_of_their_mean_size": 10.1}, "PBEsol against r²SCAN": {"on_each_member's_sign": {"agree": 1, "disagree": 0, "too_close_to_tell": 1}, "on_each_pair's_order": {"agree": 1, "disagree": 0}, "mean_difference": -0.03, "mean_absolute_difference_as_percent_of_the_mean_size": 10.1, "mean_absolute_difference_in_changes_between_members_as_percent_of_their_mean_size": 10.1}}}, {"quantity": "shift from the substrate's own line, of a surface atom that the species has changed, in eV", "methods_and_checks": ["Plane-wave PAW DFT in VASP 6.6.1, as the difference of total energies with and without a core hole, corrected on a surface for the hole's periodic images. Each functional takes the same structure, which r²SCAN+rVV10 in our DFT code relaxed, mostly from a learned potential's proposal. Each element's binding energies are tied to one measured line, so the functionals' agreement on their size shows little, and it's their changes between members that test them. The runs have a frozen core, and on our test molecules r²SCAN's 2p shifts of Al, Si, P and S were on average 6 to 7% larger than all-electron PySCF's, by up to 0.6 eV, and some metals' were off by as large a share or more. A small shift whose initial- and final-state parts nearly cancel can be off by a larger one. A member with unlike atoms of an element gives the sort that its note names. Unless the quantity names an element, that atom can be of another element from one member to the next, as the one that binds comes first. Outside metals each face has its own zero, its vacuum level, so a change of binding energy between faces includes that of their potentials, and spectra wouldn't show it as it stands. Members can differ in their site and coverage, and their own records have the known errors."], "members": [{"member": "bare monoclinic HfO₂(001)", "note": "4f7/2 of surface Hf bonded to 5 O, and to O of the species; its sort is unchecked against measurements", "r²SCAN": -0.09, "HSE06": -0.08, "PBEsol": -0.08}, {"member": "fluorinated monoclinic HfO₂(001), with 7.6 bridging F per nm²", "note": "4f7/2 of surface Hf bonded to 4 O and 2 F, and to O of the species; its sort is unchecked against measurements", "r²SCAN": 0.14, "HSE06": 0.17, "PBEsol": 0.15}], "agreement": {"margin": 0.1, "all methods": {"on_each_member's_sign": {"agree": 1, "disagree": 0, "too_close_to_tell": 1}, "on_each_pair's_order": {"agree": 1, "disagree": 0}}, "HSE06 against r²SCAN": {"on_each_member's_sign": {"agree": 1, "disagree": 0, "too_close_to_tell": 1}, "on_each_pair's_order": {"agree": 1, "disagree": 0}, "mean_difference": 0.02, "mean_absolute_difference_as_percent_of_the_mean_size": 17.4, "mean_absolute_difference_in_changes_between_members_as_percent_of_their_mean_size": 8.7}, "PBEsol against r²SCAN": {"on_each_member's_sign": {"agree": 1, "disagree": 0, "too_close_to_tell": 1}, "on_each_pair's_order": {"agree": 1, "disagree": 0}, "mean_difference": 0.01, "mean_absolute_difference_as_percent_of_the_mean_size": 8.7, "mean_absolute_difference_in_changes_between_members_as_percent_of_their_mean_size": 0.0}}}]}